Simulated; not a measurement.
{"material": "amorphous Hf₂Si₂O₅N₂", "defect": "Al in place of Si", "method": "These results are calculated by density functional theory, in the hybrid HSE06 unless a key names another functional. The film is modelled by 6 periodic cells, with no surface, which were chosen from 12 for a low energy, a wide gap and few dangling bonds. First the learned potential PET-MAD-S 1.6 quenched them from the melt at about 70 K/ps, with springs to keep hot anions from pairing. r²SCAN then aged each by keeping whichever of over 100 local disturbances lowered it, and r²SCAN+rVV10 relaxed it to zero stress. Plain r²SCAN then relaxed its atoms once more. Each site is a random Si atom of a cell. The film only relaxes about the defect, and isn't melted or annealed with it, so an impurity that was there during growth may be bonded otherwise. Our plane-wave PAW DFT code relaxed each charge at fixed volume and spin, first in r²SCAN (500 eV) from distorted starts and from the neighbouring charges' structures, and then in HSE06 (450 eV) from the best of those, at Γ. Spin–orbit coupling and zero-point motion are left out. Charged cells have Kumagai and Oba's correction, and vertical levels that of Gake et al., both in our own code, with the film's dielectric constants from perturbation theory in r²SCAN, at Γ in one to three of its cells.", "known_error": "In our tests, mostly on vacancies, H and main-group guests in oxides and nitrides, a site's thermodynamic level in HSE06 moved by 0.05 eV in VASP at the same structures (root mean square), by 0.2 in a cell four times as large, and by 0.2 with 60% more starts, which moved a mean of six sites by 0.1. Most hardly moved, and a few by 1 eV or more. Those starts moved HSE06's vertical levels by 0.4 eV, and formation energies in both HSE06 and r²SCAN by 0.2, apart from two sites in Si₃N₄. Where we compared them, HSE06's gaps of such cells lay from about 1.5 eV under measured ones (SiO₂ and AlN) to about 1 over (Nb₂O₅), so whether a level near an edge is in a real film's gap isn't settled.", "check_against_measurements": "We found no measured level of an identified defect in an amorphous nitride. In HSE06, eleven vertical levels in amorphous oxides were 0.9 eV from measured absorption, photoemission and detrapping energies (root mean square), which misses our bar of 0.6, though an absorption also has the attraction that these leave out. The error in a change was 1.2 eV, against 2.1 for predicting none. HSE06's thermodynamic levels in two silicate glasses failed against redox potentials in melts: under 80% of pairs were in order, and changes were worse than predicting none. A melt compensates each charge and these cells don't, and the errors follow the defect's charge, by about 1 eV for each unit.", "definitions": "A level is the Fermi level at which two relaxed charges are equal in energy, whatever barrier lies between them. A vertical level keeps the atoms of its first charge, and has no attraction between electron and hole. Each method's edges are its own highest filled and lowest empty levels of the same cell with nothing added. They can be tail states, and they and the film's own traps can lie on the miscoordinated atoms that a fast quench leaves. U is the level at which a charge gains an electron less that at which it loses one. It is given only at sites where every carrier is on or beside the defect, and the spin on the Al changes in both steps with no bond between anions made or broken, so its mean needn't be the difference of the mean levels. A carrier counts as spread if under about half of it lies in a sphere of 15 atoms' volume. So small a cell can't hold a shallow, hydrogen-like state. A state with no unpaired electron is spin-restricted. Each method has its own state of each charge, which is the lowest that it found, except that one with a spread carrier has to be 0.7 eV lower to count, and one with a carrier trapped elsewhere 0.5 eV. Charges that weren't tried can be lower, as the film itself can trap further carriers. A bond is any contact within 0.45 Å of the covalent radii's sum that no third atom bridges at over 80°. Formation energies have the Fermi level at the method's own valence edge, and exchange atoms with fcc Al and Si. They leave out what the glass itself gained, where undoing the defect shows a gain. If the Al held all the change, its formal valence would be the charge plus 4. An atom's spin or share is that in its Voronoi cell.", "charges_tried": ["0", "−1"], "site": "1 of 6", "place_angstrom": [4.4, 7.53, 5.61], "bonds_of_the_Si_that_was_there_in_r2scan": "O at 1.64, O at 1.67, O at 1.68, N at 1.68 Å", "the_host_cells_atoms_by_number_of_bonds_in_r2scan": {"Hf": {"5": 2, "6": 12, "7": 4, "8": 2}, "N": {"3": 13, "4": 7}, "O": {"2": 14, "3": 32, "4": 4}, "Si": {"4": 19, "5": 1}}, "structure_before_relaxing_made_from_the_r2scan_host": {"lattice_angstrom": [[10.863, -0.011, -0.057], [-0.015, 11.334, -0.1], [-0.055, -0.101, 10.907]], "positions_angstrom": {"Hf1": [5.56, 5.99, 1.09], "Hf2": [10.49, 3.2, 0.88], "Hf3": [9.52, 10.22, 4.13], "Hf4": [1.74, 9.05, 3.22], "Hf5": [0.62, 1.36, 3.34], "Hf6": [0.44, 8.53, 8.6], "Hf7": [5.23, 2.88, 7.37], "Hf8": [8.93, 10.75, 7.78], "Hf9": [5.59, 2.89, 0.11], "Hf10": [8.07, 7.49, 9.51], "Hf11": [2.62, 6.98, -0.05], "Hf12": [9.38, 11.02, 0.49], "Hf13": [0.85, 6.94, 5.87], "Hf14": [4.26, 0.03, 8.98], "Hf15": [10.67, 5.39, 9.51], "Hf16": [6.47, 11.1, 5.69], "Hf17": [3.27, 2.99, 2.27], "Hf18": [4.59, 8.29, 8.82], "Hf19": [2.56, 3.46, 9.36], "Hf20": [7.2, 9.18, 2.26], "N21": [7.0, 2.75, 9.11], "N22": [5.1, 4.14, 2.03], "N23": [2.23, 5.58, 9.17], "N24": [4.67, 9.85, 10.13], "N25": [9.68, 6.85, 2.06], "N26": [2.04, 5.26, 6.29], "N27": [10.22, 7.36, 10.27], "N28": [6.91, 11.38, 7.78], "N29": [9.02, 3.53, 5.25], "N30": [5.99, 0.71, 10.44], "N31": [1.25, 2.93, 7.61], "N32": [9.37, 4.76, 0.18], "N33": [6.93, 4.03, 6.92], "N34": [4.03, 9.88, 7.51], "N35": [10.29, 5.86, 4.64], "N36": [5.71, 10.43, 1.79], "N37": [9.92, 0.91, 4.51], "N38": [3.99, 7.01, 7.16], "N39": [10.77, 8.49, 4.27], "N40": [1.44, 8.73, 6.78], "O41": [5.97, 8.06, 5.44], "O42": [4.52, 6.98, 10.51], "O43": [7.49, 5.12, 2.25], "O44": [2.63, 1.54, 3.88], "O45": [8.59, 0.45, 9.8], "O46": [7.48, 9.78, 0.13], "O47": [3.98, 4.35, 7.9], "O48": [4.36, 6.35, 4.48], "O49": [6.58, 3.48, 4.19], "O50": [6.21, 7.43, 2.85], "O51": [7.31, 10.29, 3.91], "O52": [8.21, 5.63, 8.79], "O53": [10.8, 1.52, 9.41], "O54": [7.52, 6.92, 0.5], "O55": [7.28, 5.79, 4.95], "O56": [7.12, 2.6, 1.53], "O57": [4.32, 2.18, 9.01], "O58": [5.87, 4.69, 10.51], "O59": [2.36, 0.46, 9.53], "O60": [0.76, 3.68, 10.27], "O61": [2.21, 8.35, 9.6], "O62": [2.5, 11.21, 5.72], "O63": [3.27, 2.7, 5.91], "O64": [0.99, 5.91, 0.66], "O65": [4.84, 1.06, 6.47], "O66": [6.5, 8.06, 8.6], "O67": [8.31, 7.91, 4.08], "O68": [3.19, 10.23, 2.58], "O69": [10.83, 6.69, 7.71], "O70": [9.93, 1.3, 1.49], "O71": [3.46, 3.32, 0.24], "O72": [1.38, 2.49, 1.76], "O73": [0.21, 10.65, 8.16], "O74": [9.12, 9.87, 2.11], "O75": [4.37, 1.33, 1.89], "O76": [9.16, 8.94, 8.51], "O77": [7.44, 1.4, 5.53], "O78": [3.6, 6.52, 1.88], "O79": [3.47, 8.83, 5.09], "O80": [0.75, 3.29, 4.92], "O81": [4.76, 11.59, 4.2], "O82": [8.56, 10.22, 5.97], "O83": [10.22, 3.71, 2.81], "O84": [2.68, 4.52, 3.42], "O85": [9.56, 3.7, 8.35], "O86": [0.22, 10.55, 10.66], "O87": [1.2, 8.28, 1.44], "O88": [1.98, 7.05, 3.89], "O89": [0.59, 10.74, 3.11], "O90": [9.6, 1.49, 7.09], "Si91": [9.81, 7.2, 3.74], "Si92": [3.15, 6.04, 3.4], "Si93": [1.84, 3.57, 6.14], "Si94": [0.8, 0.15, 9.53], "Si95": [2.78, 9.71, 6.39], "Si96": [9.0, 1.84, 5.51], "Si97": [4.45, 11.24, 2.57], "Si98": [10.89, 7.21, 0.93], "Si99": [6.84, 7.2, 4.36], "Si100": [6.62, 3.7, 2.58], "Si101": [10.59, 2.44, 8.05], "Si102": [8.58, 5.79, 1.21], "Si103": [3.05, 5.69, 7.61], "Si104": [5.96, 10.59, 0.13], "Si105": [7.14, 1.05, 9.25], "Si106": [7.87, 4.06, 8.36], "Si107": [10.3, 4.21, 4.35], "Si108": [3.53, 1.07, 5.26], "Si109": [7.45, 4.24, 5.35], "Al110": [4.4, 7.53, 5.61]}}, "gap_in_hse06_ev": 4.63, "gap_in_r2scan_ev": 3.72, "levels": [{"charges": "0/−1", "above_valence_edge_in_hse06_ev": 1.27, "below_conduction_edge_in_hse06_ev": 3.36, "above_valence_edge_in_r2scan_ev": 0.74, "notes_on_hse06": ["Here a carrier lies mainly on the film's atoms beyond the defect's first neighbours at charge 0, in a trap that the film has anyway or that the defect made."]}], "states_in_hse06": [{"charge": "0", "unpaired_electrons": 1, "carriers": "some trapped elsewhere in the film", "lowest_of_the_charges_tried_at_fermi_levels": "below 1.27 eV", "formation_energy_in_r2scan_ev": 0.35, "bonds_of_the_added_Al": "O at 1.75, O at 1.78, O at 1.83, N at 1.85 Å", "atoms_with_most_spin": [{"atom": "N40", "spin": 0.75, "from_the_added_atom_angstrom": 3.3, "bonds": "Si at 1.75, Hf at 2.21, Hf at 2.23 Å"}, {"atom": "N38", "spin": 0.17, "from_the_added_atom_angstrom": 1.8, "bonds": "Si at 1.68, Al at 1.85, Hf at 2.16 Å"}], "unpaired_electrons_tried_in_either_method": [1], "starts": {"HSE06": 3, "r²SCAN": 9}, "largest_force_ev_per_angstrom": 0.009, "relaxed_positions_of_atoms_that_moved_over_0.15_angstrom": {"Hf14": [4.38, 0.03, 8.85], "N34": [4.24, 9.88, 7.32], "N38": [3.62, 7.15, 7.18], "N40": [1.56, 8.8, 6.86], "O41": [6.03, 8.21, 5.4], "O59": [2.4, 0.31, 9.34], "O62": [2.5, 11.34, 5.84], "O66": [6.45, 7.87, 8.56], "O73": [0.18, 10.56, 8.04], "O79": [3.31, 9.01, 4.93], "O86": [0.22, 10.46, 10.5], "Si94": [0.85, 0.06, 9.39], "Si95": [2.88, 9.82, 6.32]}}, {"charge": "−1", "unpaired_electrons": 0, "lowest_of_the_charges_tried_at_fermi_levels": "above 1.27 eV", "formation_energy_in_r2scan_ev": 1.09, "correction_included_in_hse06_ev": 0.16, "bonds_of_the_added_Al": "O at 1.76, O at 1.79, N at 1.81, O at 1.83 Å", "unpaired_electrons_tried_in_either_method": [0], "starts": {"HSE06": 1, "r²SCAN": 7}, "largest_force_ev_per_angstrom": 0.022, "relaxed_positions_of_atoms_that_moved_over_0.15_angstrom": {"O41": [6.03, 8.25, 5.36], "O62": [2.46, 11.32, 5.82], "O79": [3.28, 8.98, 4.98]}}]}